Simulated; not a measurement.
{"property": "capture of carriers at a defect's level", "host": "4H-SiC", "formula": "SiC", "space_group": "P6_3mc", "defect": "As on a site of Si next to Be on a site of Si", "symbol": "As_Si–Be_Si", "level": "(0/-1)", "lies_on": "the hexagonal site of Si and the quasi-cubic site of Si", "series": ["Capture at the levels of As_Si–Be_Si in 4H-SiC", "Capture at the (0/-1) level of As_Si in 4H-SiC, alone and with a neighbouring defect", "Capture at the (0/-1) level of Be_Si in 4H-SiC, alone and with a neighbouring defect"], "method": "Every value is calculated by DFT, and not measured, in our plane-wave PAW DFT code. Each is under its method's name: the screened hybrid HSE06; DD-r²SCAN, which is r²SCAN with a share of 1/ε∞ = 0.151 of unscreened exact exchange; the middle-range hybrid HISS; or plain r²SCAN, whose gap is too narrow. The cell has 160 sites, on r²SCAN's lattice, with a shifted 2×2×2 k-mesh and smooth cutoffs centred on 390 eV (HSE06, DD-r²SCAN, HISS and r²SCAN). Each charge's start came from a search of many sites, shapes and spins in r²SCAN and HSE06, on an earlier build. HSE06 relaxed those starts. To find two states that a downhill path joins, one charge's structure is then given the other charge and relaxed. Each method relaxed both states at those spins, and followed each along the line through the minima, with closed shells kept unpolarised. Lower electronic states were searched for at both minima's structures, and not at the other points. The points take a looser SCF tolerance than the default, which moved a test's energy by under 0.2 meV. Where the carrier leaves its orbital on the defect, the difference of the two curves is extended as a straight line. Levels have Kumagai and Oba's correction (Phys. Rev. B 89, 195205), and count from that method's own band edges. The ions beyond the cell are added, as a second vibration that a point charge displaces, to the relaxation energies, Huang–Rhys factors, light, barriers and cross-sections. Cross-sections follow Alkauskas, Yan and Van de Walle (Phys. Rev. B 90, 075202), on each method's anharmonic curves. All take HSE06's electron–phonon coupling with the bands within 26 meV of the edge, uncorrected for the cell's charge, and a point charge's Sommerfeld factor at HSE06's harmonic mean mass. That analysis is by our own code. There is no spin–orbit coupling, dispersion term, vibrational entropy or narrowing of the gap by vibrations.", "lab_check": {"result": "This kind missed most of the marks that were set before it was compared with measurements. Only its levels passed. The figures are HSE06's, mostly for Si, Ge and GaN, and no gate oxide or silicon nitride was checked.", "levels": "Passed in HSE06 and DD-r²SCAN, and missed in the other two. 55 of 57 were found, and missed by 0.13 eV on average (10% of the gap), and by up to 0.67. DD-r²SCAN's missed by 0.13, HISS's by 0.18 and r²SCAN's by 0.28. Differences within a host missed by 0.14 eV, which is 90% of their mean size, though those over 0.2 eV had the right sign in 93% of pairs. The only three in oxides (Ga₂O₃ and ZnO) were all about 0.4 eV too shallow (34 to 71% of their depth). HSE06's gaps of GaN and AlN are 8% too narrow, and the other hybrids' 5 to 16% too wide. Oxides' gaps may be further off.", "relaxation_energies": "Missed. 20 were too large by 0.17 eV on average (53% of the measured mean), as an offset and not a factor, and the other hybrids' were larger still. In GaN about 0.07 eV of that comes from how the measured ones are defined. Changes within a host were good to 28%, and those over 0.1 eV had the right sign in 96% of pairs. Ten phonon energies were 37% too low, largely as they leave out the ions beyond the cell.", "light": "Missed. All 16 energies were too low, by 0.45 eV on average (17%; DD-r²SCAN's missed by 12% and HISS's by 11%) and by up to 1.3 in ZnO, though changes over 0.2 eV within a host all had the right sign. Ten widths in GaN were within 11% on average, but their order was unreliable.", "cross_sections": "Missed badly. 30 of 44 got a value. The 16 that release under three times their relaxation energy were off by a median factor of 10, and by up to 10⁵. The other 14 were off by a median factor of about 6,000, and by up to 10¹⁰ or more, nearly all too low, as were all 7 at attractive centres.", "barriers": "Missed. The cross-sections' own had a value for only 11, which missed by 0.02 eV on average, or as much as their size. Of the 16 classical barriers on the curves, 8 were under 0.1 eV, and the rest were 0.12 to 2.3 eV. So a high barrier or a small cross-section here doesn't show that the real capture is slow."}, "known_error": "A random sample, of 69 levels of 25 defects, was repeated in HSE06 in a cell about twice as large, at one k-point. In gaps over 2 eV the levels moved by 0.3% of the gap on average, the relaxation energies by 1.5% of their mean and the barriers by 5% of theirs. In narrower gaps those were 1.3%, 7% and 27%, the last mostly in a few cases. Cross-sections typically moved under twofold, but at worst by over 10⁵ (in Ge). By the later, fuller set of those repeats, about one in nine distances between the minima, and one in seven Huang–Rhys factors, moved by 10% or more. Searching 26 crossings in all coordinates changed their barriers by about 20% of their mean, and lowered 5 by over 0.1 eV. In a small cell, VASP's HSE06 repeated 172 sums of the two relaxation energies to 0.3% of their mean in the wider gaps, and to 0.5% in the narrower. In one more it ended in another electronic state, and was 55% higher. A barrier that rests on an extended curve is rough. Searching 61 defects again, with three times the random moves, found a lower state at 7 of their 183 stable charges (4%).", "definitions": "Q is the mass-weighted distance along the straight line from the higher charge's minimum (x = 0) to the lower's (x = 1). A charge's relaxation energy is its energy at the other's structure above its own minimum. Its phonon energy is from the cell's curvature along Q about that minimum, and its Huang–Rhys factor counts the phonons in its relaxation. A barrier on the curves is the least classical energy at which the two states meet, with the carrier at its band's edge. Tunnelling or a crossing off the line can make a real activation energy far lower, and a repulsive centre's field adds to it. Marcus's is (released − λ)²/4λ, for the mean relaxation energy λ, where the two are within twofold. A capture is inverted if it releases more than the final charge's relaxation energy. Light's energies are vertical ones, between the level and that band's edge. They're given where they lie in the gap and both charges keep the carrier on the defect, and don't show that it glows. A width is at half height, for a Gaussian. It takes one vibration along the line for all those in the cell, and so is narrower than they would give wherever soft and stiff ones both take part. A cross-section is for direct capture by many phonons alone, into one final structure, and is the coefficient over √(3kT/m), with the density-of-states mass. It leaves out capture through excited or hydrogen-like states, other vibrations, Auger capture and light, so a real one can be far larger. The carrier is taken to be in its band, though many oxides trap holes by themselves. A host's atom between the sites, with an empty site beside it, has sometimes just swung aside by about 1 Å, with its bonds whole. A small v is a vacancy.", "band_gap_eV": {"HSE06": 3.14, "DD-r²SCAN": 3.5, "HISS": 3.68, "r²SCAN": 2.61}, "level_above_valence_band_eV": {"HSE06": 0.73, "DD-r²SCAN": 0.91, "HISS": 1.07, "r²SCAN": 0.43}, "distance_between_the_minima_u½Å": {"HSE06": 1.13, "DD-r²SCAN": 1.19, "HISS": 1.3, "r²SCAN": 1.01}, "longest_move_of_an_atom_Å": {"HSE06": 0.24, "DD-r²SCAN": 0.25, "HISS": 0.28, "r²SCAN": 0.21}, "part_of_each_relaxation_energy_from_ions_beyond_the_cell_eV": 0.09, "states": [{"charge": 0, "net_spin_μB": 1, "structure_in_HSE06": "One As lies on a 4-fold site of Si, with 4 C at 1.89 to 1.94 Å. One Be lies on a 4-fold site of Si, with 4 C at 1.81 to 2.27 Å. Those two atoms are 2.96 Å apart.", "relaxation_is_a_rough_one_from_an_extended_curve_in": "HSE06, DD-r²SCAN and r²SCAN", "relaxation_energy_eV": {"HSE06": 0.52, "DD-r²SCAN": 0.57, "HISS": 0.72, "r²SCAN": 0.32}, "phonon_energy_meV": {"HSE06": 54, "DD-r²SCAN": 54, "HISS": 56, "r²SCAN": 50}, "Huang_Rhys_factor": {"HSE06": 8.7, "DD-r²SCAN": 9.6, "HISS": 12.0, "r²SCAN": 5.5}}, {"charge": -1, "net_spin_μB": 0, "structure_in_HSE06": "One As lies on a 4-fold site of Si, with 4 C at 1.87 to 1.94 Å. One Be lies on a 4-fold site of Si, with 4 C at 1.88 to 1.92 Å. Those two atoms are 3.07 Å apart.", "relaxation_energy_eV": {"HSE06": 0.74, "DD-r²SCAN": 0.8, "HISS": 0.91, "r²SCAN": 0.62}, "phonon_energy_meV": {"HSE06": 75, "DD-r²SCAN": 75, "HISS": 75, "r²SCAN": 75}, "Huang_Rhys_factor": {"HSE06": 9.4, "DD-r²SCAN": 10.0, "HISS": 12.0, "r²SCAN": 7.9}}], "electron_capture": {"reaction": "As_Si–Be_Si(0) + e⁻ → As_Si–Be_Si(-1)", "centre": "neutral", "energy_released_eV": {"HSE06": 2.41, "DD-r²SCAN": 2.59, "HISS": 2.61, "r²SCAN": 2.18}, "Marcus's_barrier_eV": {"HSE06": 1.27, "DD-r²SCAN": 1.33, "HISS": 0.99, "r²SCAN": 1.53}, "emitted_light_eV": {"HSE06": 1.67, "DD-r²SCAN": 1.79, "HISS": 1.7, "r²SCAN": 1.55}, "its_width_at_0_K_eV": {"HSE06": 0.54, "DD-r²SCAN": 0.55, "HISS": 0.56, "r²SCAN": 0.52}, "absorbed_light_that_frees_the_carrier_eV": {"HISS": 3.33}, "doubts_on_the_cross_section": "In HSE06 the capture releases over three times its relaxation energy, where one vibration gives far too little, and other routes usually take over.", "direct_multiphonon_cross_section_at_300_K_cm²": {"HSE06": 2e-22, "DD-r²SCAN": 3.3e-23, "HISS": 1.8e-22, "r²SCAN": 1e-21}, "its_range_among_the_hybrids_in_decades": 0.8, "in_HSE06": {"coupling_eV_per_u½Å": 0.041, "coupling_taken_at": "As_Si–Be_Si(0)", "Sommerfeld_factor_at_300_K": 1.0, "coefficient_at_300_K_cm³_per_s": 3.9e-15, "cross_section_cm²": {"150 K": 7e-23, "450 K": 1e-21}, "its_activation_energy_near_300_K_eV": 0.08}}, "hole_capture": {"reaction": "As_Si–Be_Si(-1) + h⁺ → As_Si–Be_Si(0)", "centre": "attractive", "energy_released_eV": {"HSE06": 0.73, "DD-r²SCAN": 0.91, "HISS": 1.07, "r²SCAN": 0.43}, "barrier_rests_on_an_extended_curve_in": "HSE06, DD-r²SCAN, HISS and r²SCAN", "barrier_on_the_curves_eV": {"HSE06": 0.03, "DD-r²SCAN": 0.08, "HISS": 0.09, "r²SCAN": 0.01}, "Marcus's_barrier_eV": {"HSE06": 0.0, "DD-r²SCAN": 0.02, "HISS": 0.02, "r²SCAN": 0.0}, "emitted_light_eV": {"HISS": 0.35}, "absorbed_light_that_frees_the_carrier_eV": {"HSE06": 1.47, "DD-r²SCAN": 1.71, "HISS": 1.98, "r²SCAN": 1.05}, "doubts_on_the_cross_section": "A value over 2.6e-14 cm² passes what s-wave scattering allows at 300 K, so it only shows that the capture is very fast.", "direct_multiphonon_cross_section_at_300_K_cm²": {"HSE06": 8.1e-13, "DD-r²SCAN": 4.3e-13, "HISS": 4.4e-13, "r²SCAN": 1.1e-12}, "its_range_among_the_hybrids_in_decades": 0.3, "in_HSE06": {"coupling_eV_per_u½Å": 0.15, "coupling_taken_at": "As_Si–Be_Si(0)", "Sommerfeld_factor_at_300_K": 13.0, "coefficient_at_300_K_cm³_per_s": 7.4e-06, "cross_section_cm²": {"150 K": 1.6e-12, "450 K": 5.6e-13}, "its_activation_energy_near_300_K_eV": -0.02}}, "agreement_between_methods": {"the_level_lies": {"in the gap's lower half": "HSE06, DD-r²SCAN, HISS and r²SCAN"}, "the_lower_barrier_on_the_curves_is": {"the hole's": "HSE06, DD-r²SCAN, HISS and r²SCAN"}, "the_electron's_capture_is": {"inverted": "HSE06, DD-r²SCAN, HISS and r²SCAN"}, "the_hole's_capture_is": {"inverted": "HSE06, DD-r²SCAN, HISS and r²SCAN"}, "range_of_λ_among_the_hybrids_as_percent_of_its_mean": 26}, "atoms_in_HSE06": {"orbital_that_takes_the_carrier": "By Löwdin's projections at x = 0.5 and one k-point, which can make like atoms differ, it has 48% on C7 (mostly p) and 6% on C1 (mostly p), and 7% on the half of the atoms that is furthest from the defect.", "bonds_and_near_distances_that_change_most_Å_from_0_to_-1": ["C7–Be1 2.273 → 1.884", "C3–Be1 1.839 → 1.922", "C2–Be1 1.818 → 1.894", "C1–Be1 1.809 → 1.885", "Si1–C1 1.859 → 1.835", "Si3–C7 1.858 → 1.834"], "columns": "atom | place at x = 0, in Å from the defect's middle | move to x = 1, in Å | moments at x = 0 and 1, in μB | Bader charges likewise", "nearest_atoms": ["As1 | 0.76 -0.33 1.23 | -0.01 0.00 -0.01 | 0.01 0.00 | 1.48 1.48", "Be1 | -0.76 0.33 -1.23 | 0.00 0.22 -0.08 | 0.06 0.00 | 1.65 1.65", "C1 | -2.30 -0.34 -1.92 | -0.01 -0.01 0.00 | 0.04 0.00 | -2.87 -2.87", "C2 | 0.79 -0.34 -1.91 | 0.01 -0.01 0.00 | 0.03 0.00 | -2.87 -2.87", "C3 | -0.78 0.56 0.60 | 0.00 0.00 0.02 | 0.02 0.00 | -2.33 -2.31", "C4 | 2.35 0.56 0.60 | 0.00 0.00 0.00 | 0.00 0.00 | -2.38 -2.38", "C5 | 0.79 -2.15 0.60 | 0.00 0.00 0.00 | 0.00 0.00 | -2.38 -2.38", "C6 | 0.79 -0.35 3.16 | 0.00 0.00 0.00 | 0.00 0.00 | -2.40 -2.42", "C7 | -0.76 2.48 -1.97 | 0.00 -0.14 0.06 | 0.47 0.00 | -2.35 -2.87", "Si1 | -2.29 -2.09 -1.30 | 0.00 0.01 0.00 | 0.01 0.00 | 2.85 2.85", "Si2 | -0.76 2.31 -3.82 | 0.00 0.01 0.07 | 0.04 0.00 | 2.87 2.86", "Si3 | 0.81 3.21 -1.27 | -0.05 -0.02 -0.03 | 0.04 0.00 | 2.86 2.85", "C8 | 0.79 4.99 -1.91 | 0.00 0.00 0.00 | 0.04 0.00 | -2.83 -2.86"]}, "curves_in_HSE06": {"columns": "x | Q in u½Å | the cell's energy in eV above its own minimum, of As_Si–Be_Si(0) | of As_Si–Be_Si(-1). Brackets mark a point that the curve leaves out, as one charge's electrons are changing their state there or before it, and a dash one that wasn't obtained.", "points": ["-2.37 | -2.67 | 2.599 | 5.376", "-1.75 | -1.97 | 1.403 | 3.788", "-1.16 | -1.30 | 0.605 | 2.492", "-0.57 | -0.64 | 0.145 | 1.439", "0.00 | 0.00 | 0.000 | 0.649", "0.25 | 0.28 | 0.027 | 0.386", "0.50 | 0.56 | 0.107 | 0.183", "0.75 | 0.84 | 0.234 | 0.049", "1.00 | 1.13 | (0.384) | 0.000", "1.43 | 1.61 | (0.541) | 0.185", "1.75 | 1.97 | – | 0.653", "2.04 | 2.30 | – | 1.461", "2.31 | 2.60 | – | 2.673"]}, "host_crystal": {"primitive_cell_Å": ["3.0779 0.0000 0.0000", "-1.5390 2.6655 0.0000", "0.0000 0.0000 10.0772"], "supercell_matrix": [[0, 4, 0], [2, -1, -1], [-5, -2, 0]], "nearest_image_Å": 12.3, "means_over_directions_in_r²SCAN": {"optical_permittivity": 6.64, "static_permittivity": 10.0, "mean_longitudinal_optical_phonon_meV": 121}, "masses_of_one_band_and_valley_in_HSE06": {"electron": {"density_of_states": 0.35, "harmonic_mean": 0.34}, "hole": {"density_of_states": 1.6, "harmonic_mean": 0.68}}}, "run_times": ["HSE06 relaxation and search for lower electronic states in our DFT code, 3 runs (160 atoms): 22 to 23 s each on one H100.", "HSE06 in our DFT code: both charges' relaxations, the points of both curves, and the searches for lower electronic states (160 atoms): 180 s on one H100.", "HSE06 relaxation of the perfect supercell, and band edges in the primitive cell, in our DFT code (160 atoms): 12 s on one H200.", "HSE06 electron–phonon couplings with the band edges in our DFT code (160 atoms): 92 s on one H100.", "DD-r²SCAN in our DFT code: both charges' relaxations, the points of both curves, and the searches for lower electronic states (160 atoms): 206 s on one H100.", "DD-r²SCAN relaxation of the perfect supercell, and band edges in the primitive cell, in our DFT code (160 atoms): 15 s on one H100.", "HISS in our DFT code: both charges' relaxations, the points of both curves, and the searches for lower electronic states (160 atoms): 304 s on one H100.", "HISS relaxation of the perfect supercell, and band edges in the primitive cell, in our DFT code (160 atoms): 33 s on one H200.", "r²SCAN in our DFT code: both charges' relaxations, the points of both curves, and the searches for lower electronic states (160 atoms): 679 s on 32 vCPUs (Intel Xeon 6975P-C).", "r²SCAN relaxation of the perfect supercell, and band edges in the primitive cell, in our DFT code (160 atoms): 17 s on 32 vCPUs (AMD EPYC)."]}